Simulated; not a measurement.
{"formula": "CuCoBr4", "space_group": "I-4", "property": "Bader charges", "method": {"name": "r²SCAN+U+rVV10 (U = 2.3 eV on Co), with Bader's analysis of the density", "program": "our DFT code", "known_error": "In our tests on over 100 crystals, our DFT code's and VASP's mean charges of an element differed by 0.01 e in the median, and by about 0.3 e at most, in perchlorates, where our DFT code's match a calculation with all the electrons."}, "notes": ["A Bader charge is not an oxidation state: in a salt it's usually smaller, and in an alloy it also counts how the atoms share the space.", "Our own script averages the atoms' charges, and gives any maximum of the density on a bond between two like atoms of a non-metal or metalloid to those atoms.", "The remaining notes are on the crystal's structure and ground state.", "r²SCAN binds monovalent Cu in halides too weakly against divalent Cu and the metal, by 0.3 to 0.5 eV for each Cu atom in our tests against measurement. So it makes the real CuCl, CuBr and CuI unstable, and halides with less Cu too stable.", "r²SCAN+U+rVV10 can choose the wrong magnetic order, or give one to a crystal that really has none."], "caution": "The crystal's structure or ground state is in some doubt; see the notes after the results.", "structure": {"cell": {"a": 6.474, "c": 8.106}, "sites": [["Cu", "2a", 0, 0, 0], ["Co", "2c", 0, 0.5, 0.25], ["Br", "8g", 0.2243, 0.2587, 0.1086]], "relaxed_in": "r²SCAN+U+rVV10 (U = 2.3 eV on Co)", "starting_structure": "a calculated one from the Open Quantum Materials Database"}, "values": {"mean_charges_e": {"Cu": 0.81, "Co": 1.09, "Br": -0.47}, "mean_basin_volumes_Å3": {"Cu": 13.8, "Co": 13.2, "Br": 35.5}}, "ground_state": {"method": "r²SCAN+U+rVV10", "program": "our DFT code", "energy_above_hull_meV_per_atom": 77, "magnetic_order": "ferrimagnetic"}, "notes_on_the_results": {"notes": ["The remaining notes are on the crystal's structure and ground state.", "The crystal's relaxation moved far from the starting structure.", "The crystal has moments on Cu, which has no U, and in our tests on such compounds the gap in r²SCAN+U+rVV10 was typically a third of HSE06's."]}, "run_times": {"this_property": ["Our DFT code, r²SCAN+U+rVV10 single point with Bader charges (6 atoms, 256 k-points, spin-polarised): 66 s on 4 vCPUs (Intel Xeon)."]}}